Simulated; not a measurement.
{"film": "amorphous In–Ga–Zn oxide (In:Ga:Zn = 1:3:2)", "defect": "one H in an oxygen vacancy", "method": "Plane-wave PAW DFT in VASP 6.6.1, with the potentials In_d, Ga_d_GW, Zn, O and H, at 450 eV, in a periodic amorphous cell of about 72 metal atoms, made self-consistent at the one k-point (¼, ¼, ¼). Each run begins with a rough one in PBEsol, which in a charged cell gives a BRMIX warning, as it starts from neutral atoms. Every run is a single point at a structure that r²SCAN relaxed in our DFT code, in a cell that a learned potential had quenched. A defect's structure is a minimum from a search about one site. It needn't be the lowest there, nor its charge the stable one. The cell has one defect for about 100 O, and a uniform background cancels any charge. Its O are matched to the perfect film's by the least movement, which also names any vacant site, and a distance from the defect is from the nearest of that site and its H. r²SCAN and LAK are meta-GGAs, and HSE06 is a screened hybrid. A shift is a core electron's binding energy, as XPS sees it, less its element's mean in the perfect cell. An initial-state shift has no hole, and is that of the depth of r²SCAN's 1s level, for the metals too. A shift with the hole comes from the cost in total energy of taking an electron from one atom's O 1s, In 3d, Ga 2p or Zn 2p shell and out of the cell, while the valence electrons relax, without spin, and the atoms and the other core electrons are held. That cost less the 1s level's depth is set against its mean over eight O, or two atoms of that metal, drawn at random from the perfect cell, and the difference is added to the initial-state shift. A defect's cell is aligned with the perfect one on the levels of the half of the atoms that lie furthest from the defect. The atoms described are any hydroxyl's O, the nearest metal to any H on metal and, where electrons are trapped, the nearby metal or pair of metals whose spheres gain most s electrons in r²SCAN. Beside an H, those must also match the metals that hold the electrons in our DFT code. If that leaves no O or no metal, the most changed one is added, which is that within 4 Å whose 1s level the defect moves most, up or down. In, Ga and Zn count as bonded to O within 2.65, 2.35 and 2.5 Å, and to H within 2.45, 2.2 and 2.25, and H to O within 1.3.", "film's_making": "The film is modelled by 8 cubic, periodic and stoichiometric cells of 168 atoms, with no surface and no hydrogen of their own. A learned potential cooled each from a melt, at 10 K/ps from 1,900 to 700 K, at no pressure. r²SCAN relaxed the cells to zero pressure, though a cube keeps a shear stress of about 1 GPa, and aged them: it put a vacancy (neutral, and +2) or a proton at each O, or a hydride beside each metal atom, relaxed, undid that and relaxed again, and kept any form that was over 0.04 eV lower with no O–O or metal–metal bond. A wider search can still find lower ones. A sputtered or ALD film isn't made so, and its structure may differ.", "known_errors": "An initial-state shift can have the wrong sign beside a defect: in our first 450 or so defects, r²SCAN's hole added 0.4 to 1.0 eV at a hydroxyl, and took 0.3 to 1.0 eV from a metal with trapped electrons, 0.2 ± 0.1 from a hydride's metal and 0.1 ± 0.2 from an O beside a vacancy. Beside a charged defect that was alone, with no free carriers, the shifts would be roughly 0.2 eV higher for each positive charge and lower for each negative one, which can be 100% of them, and that isn't added. The few drawn atoms leave the zero of the shifts with a hole unsure by about 0.04 eV, or 8% of a shift of 0.5 eV. In five defects' cells, a cutoff of 600 eV or four k-points moved r²SCAN's shifts by at most 0.01 eV, or 2% of their mean size. Between gases, such shifts were within about 5% of those of PySCF with all electrons, though each metal had only two or three gases. No larger cell was tried, and no second code has repeated a film.", "lab_check": "Against hydroxyls' measured O 1s shifts in eight crystalline hydroxides and oxyhydroxides, r²SCAN's were 14% (0.16 eV) off on average, mostly too small, which passes our bar of 25%. LAK's and HSE06's were 12% off. In amorphous InGaZnO₄, ZnGa₂O₄ and ZnAl₂O₄, seven separations of O 1s from a metal's line, less the same in that metal's own oxide, were 92% (0.23 eV) off in r²SCAN, which misses that bar, though the sources themselves scatter by 0.1 to 0.3 eV. The shifts of metal–metal bonds in GaSe and InSe had the right sign and were 33% too small, but are too few for a test. No shift at a vacancy or a hydride was checked.", "series": "XPS shifts: single H atoms in oxygen vacancies in amorphous In–Ga–Zn oxide (In:Ga:Zn = 1:3:2)", "cell": {"name": "cell 8, site 108", "atoms_with_no_defect": "In12 Ga36 Zn24 O96", "side_Å": 12.84, "film's_density_g/cm³": 5.48}, "charge": "−1", "hydrogen_is": "H on metal", "metals_about_the_vacant_site_in_the_perfect_film": "GaZn3", "atoms_within_4_Å_of_the_defect_or_described_below,_by_their_numbers_in_this_cell,_xyz_in_Å": "the vacant site: -2.07 -1.78 2.39; H 167: 0.00 0.00 0.00; Zn 60: -1.90 -1.85 1.25; Ga 28: 1.12 -0.64 0.92; Ga 46: -2.83 -0.61 3.20; Zn 71: -0.62 1.28 -1.52; O 151: -0.02 -2.35 1.53; Zn 57: -3.08 -3.95 2.32; O 131: 2.57 0.59 0.55; O 99: -0.45 -0.35 -2.64; O 149: -2.40 1.07 -0.74; O 125: -2.12 1.00 2.50; O 117: 0.27 2.77 -0.29; O 88: -1.82 -0.20 4.73; Zn 59: -0.50 -2.32 -1.69; O 77: -1.40 -4.54 3.02; O 155: 2.03 -2.11 -0.11; Ga 19: 0.74 -2.11 3.29; O 104: 1.01 -0.35 2.78; Ga 17: 2.05 2.25 -0.19; O 160: -2.07 -2.19 -0.66; O 147: -4.55 -0.41 3.93; O 95: -0.06 -2.65 4.81; O 100: -3.97 -4.04 0.63; Ga 39: -1.20 -1.55 5.80; Zn 51: -2.98 1.76 0.96; O 84: -2.50 -2.97 5.81; O 130: 2.80 1.80 -1.78; Ga 26: -0.88 1.55 3.81; Ga 36: -0.48 3.58 1.24; O 128: 0.19 2.72 2.70; Zn 61: 3.72 0.11 -1.16; O 85: -4.51 -4.67 3.36; Ga 34: 1.15 -3.68 0.72; Ga 13: -3.50 -3.27 -0.95; In 10: -1.15 -4.57 5.08; O 106: -5.53 -0.47 0.90", "about_this_form": ["A wider search in r²SCAN has since found a lower form at this site and charge.", "Its H is bonded as at charge +1, and metals nearby trap the two further electrons. Except in Ga-rich films with no In, such forms nearly always lie over their site's form at +1 in HSE06, even with the Fermi level at the conduction edge."], "atoms": [{"line": "O 1s of atom 149", "is": "the most changed O within 4 Å", "neighbours_(and_how_many_O_each_metal_has)": "Ga at 1.81 Å (4 O), Zn at 1.93 Å (4 O), Zn at 1.95 Å (4 O)", "from_the_defect_Å": 2.73, "in_the_perfect_film": "Ga at 1.89 Å (4 O), Zn at 2.00 Å (4 O), Zn at 2.00 Å (4 O), Zn at 2.06 Å (4 O)", "moved_from_there_Å": 0.58, "initial-state_shift_in_r²SCAN_eV": -0.71, "of_which_the_change_from_the_perfect_film_eV": -1.07, "shift_with_the_hole_eV": {"r²SCAN": -0.73, "LAK": -0.76, "HSE06": -0.76}}, {"line": "Ga 2p of atom 28", "is": "the nearest metal to an H on metal", "neighbours": "O at 1.89, 1.95, 2.01 and 2.14 Å; H at 1.58 Å; nearest metal Ga at 2.81 Å", "from_the_defect_Å": 1.58, "in_the_perfect_film": "O at 1.89, 1.91, 1.94, 1.96 and 2.08 Å; nearest metal Ga at 2.79 Å", "moved_from_there_Å": 0.41, "initial-state_shift_in_r²SCAN_eV": 0.13, "of_which_the_change_from_the_perfect_film_eV": 0.35, "shift_with_the_hole_eV": {"r²SCAN": -0.07, "LAK": -0.05, "HSE06": -0.07}}, {"line": "Zn 2p of atom 60", "is": "a metal with a share of the trapped electrons", "neighbours": "O at 1.94 and 1.97 Å; nearest metal Ga at 2.49 Å", "from_the_defect_Å": 1.16, "in_the_perfect_film": "O at 1.99, 2.00, 2.04 and 2.14 Å; nearest metal Zn at 2.76 Å", "moved_from_there_Å": 1.14, "s_electrons_gained_in_r²SCAN": 0.14, "initial-state_shift_in_r²SCAN_eV": 1.09, "of_which_the_change_from_the_perfect_film_eV": 0.43, "shift_with_the_hole_eV": {"r²SCAN": 0.33, "LAK": 0.27, "HSE06": 0.3}}, {"line": "Ga 2p of atom 46", "is": "a metal with a share of the trapped electrons", "neighbours": "O at 1.88, 1.88 and 1.90 Å; nearest metal Zn at 2.49 Å", "from_the_defect_Å": 1.61, "in_the_perfect_film": "O at 1.81, 1.84, 1.84 and 1.92 Å; nearest metal Ga at 3.01 Å", "moved_from_there_Å": 0.45, "s_electrons_gained_in_r²SCAN": 0.07, "initial-state_shift_in_r²SCAN_eV": -0.22, "of_which_the_change_from_the_perfect_film_eV": -0.13, "shift_with_the_hole_eV": {"r²SCAN": -0.66, "LAK": -0.71, "HSE06": -0.68}}], "other_atoms_within_4_Å": {"columns": "the atom (and its neighbours), its distance from the defect in Å, its initial-state shift in r²SCAN, and the change in that from the perfect film, in eV", "rows": ["Zn 71 (4 O and 1 H, was 4 O) 2.08 0.16 0.14", "O 151 (Ga3Zn, was GaZn3) 2.30 -0.13 0.04", "Zn 57 (3 O, was 4 O) 2.40 0.48 0.55", "O 131 (Ga3Zn) 2.70 0.29 0.02", "O 99 (InZn3) 2.70 -0.32 -0.19", "O 125 (Ga2Zn) 2.78 -0.50 -0.54", "O 117 (Ga2Zn2, was Ga2Zn) 2.80 0.59 0.38", "O 88 (Ga3, was Ga2) 2.83 -0.47 0.25", "Zn 59 (4 O) 2.91 0.47 0.49", "O 77 (InGaZn) 2.91 -0.20 0.04", "O 155 (InGa2Zn) 2.93 0.15 0.47", "Ga 19 (4 O) 2.96 -0.23 -0.35", "O 104 (Ga2Zn) 2.98 -0.54 0.07", "Ga 17 (4 O) 3.05 0.17 0.20", "O 160 (GaZn2, was GaZn3) 3.08 -0.12 -0.37", "O 147 (Ga2Zn) 3.23 -0.14 -0.44", "O 95 (InGa2) 3.26 -0.03 0.16", "O 100 (GaZn2) 3.44 -0.28 -0.09", "Ga 39 (4 O) 3.52 -0.27 0.06", "Zn 51 (4 O) 3.59 -0.55 -0.42", "O 84 (InGa2) 3.65 0.22 0.19", "O 130 (InGaZn) 3.77 -0.20 0.14", "Ga 26 (5 O, was 4 O) 3.80 -0.06 -0.04", "Ga 36 (4 O) 3.82 -0.15 0.00", "O 128 (Ga2Zn) 3.83 -0.14 0.02", "Zn 61 (5 O) 3.90 0.27 0.13", "O 85 (InZn2) 3.91 -0.24 0.15", "Ga 34 (5 O) 3.92 -0.04 0.10", "Ga 13 (4 O) 3.93 -0.05 -0.05", "In 10 (6 O) 3.98 0.57 0.11", "O 106 (Ga2Zn) 3.99 -0.17 -0.03"]}, "initial-state_shifts_in_r²SCAN_of_the_cell's_95_O": {"mean_change_from_the_perfect_film_of_the_19_within_4_Å_eV": -0.04, "greatest_eV": {"here": 1.01, "at_the_same_sites_in_the_perfect_film": 1.0}, "number_over_+0.8_eV": {"here": 1, "at_the_same_sites_in_the_perfect_film": 1}}, "rough_addition_to_the_shifts_beside_the_defect_if_it_were_alone,_with_no_background_or_free_carriers,_as_a_point_charge_in_the_film's_calculated_static_permittivity_eV": -0.23, "mean_seconds_for_one_hole_on_16_vCPUs,_with_the_last_two_starting_from_r²SCAN's_orbitals": {"the start in PBEsol": 260, "r²SCAN": 440, "LAK": 415, "HSE06": 2748}, "run_times": ["r²SCAN ground state, with core levels and field gradients, in VASP, 2 runs (168 atoms): 627 to 898 s each on 16 vCPUs (Intel Xeon).", "single points with a core hole in r²SCAN, then LAK, then HSE06, in VASP, 4 runs (168 atoms): 2,905 to 4,907 s each on 16 vCPUs (AMD EPYC, Intel Xeon).", "LAK ground state, with core levels and field gradients, in VASP (168 atoms): 574 s on 16 vCPUs (Intel Xeon).", "HSE06 ground state, with core levels and field gradients, in VASP (168 atoms): 3,159 s on 16 vCPUs (AMD EPYC)."]}